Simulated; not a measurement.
{"fragment": "CH3CHI", "formula": "C2H4I", "face": "Cu(111)", "about": "Part of a network of reactions for the thermal atomic layer deposition of Cu on itself. The slab was cut from the crystal at rev-vdW-DF2's lattice (a = 3.608 Å), and is 6.2 Å thick, with its lowest 50% of atoms held. In rev-vdW-DF2's tests of this slab with Cl, CO and an adatom, a finer k-mesh than the energies' moved an energy of adsorption by up to 0.02 eV (1.4%), a wider cell (where the site was the same) by 0.03 eV (2.2%), and more held layers by 0.04 eV (3.0%), where the percentages are of those energies' mean size.", "method": "Plane-wave PAW DFT. rev-vdW-DF2 made the structures and vibrations, from starts that learned potentials proposed, and r²SCAN+rVV10, optB88-vdW and RPBE are single points on those structures. optB88-vdW is close kin to rev-vdW-DF2, so their agreement shows little, and RPBE has no dispersion, so it binds large fragments too weakly. A star marks what is adsorbed. Each fragment is alone in its cell on a clean face, where a film that grows is crowded and rough. Energies are electronic, with no zero-point energy unless they say so. The slab is Cu64, with its lowest 32 atoms held, in a cell of 0.90 nm² by 22.5 Å, with a dipole correction. Its k-mesh is 2×2 shifted for structures and 4×4 shifted for energies, which are extrapolated from a Gaussian smearing of 0.2 eV. Each energy had a search for lower electronic states. rev-vdW-DF2's also tested for a magnet, and the other methods have spin only where it found one. Free molecules and solids were relaxed in rev-vdW-DF2 too, in cells and meshes of their own, and each method has one cutoff for them and the slab. Atoms count as bonded within 1.22 times the sum of their covalent radii plus 0.1 Å, and hollows of different stacking aren't told apart. Wavenumbers are with the slab held still, so by the reduced mass the stretch of a bond to one of its atoms is too low, by up to about half where that atom is much the lighter.", "search": "The learned potential PET-MAD relaxed 112 starts, which were made by docking it at random sites. It then tried 64 changes to the lowest. Another learned potential relaxed 144 more starts. DFT relaxed 2 of the proposed structures.", "known_errors": ["Against 9 binding energies of H, O and small molecules on Ru, Rh and Ir, derived from measurements, the mean absolute error was 0.33 eV (29% of the mean size) in rev-vdW-DF2, 0.49 (43%) in r²SCAN+rVV10, 0.33 (29%) in optB88-vdW and 0.29 (25%) in RPBE. In rev-vdW-DF2, all of them were too strong. RPBE's error is mostly that of NH₃ and two alkanes, which it binds too weakly or not at all. In rev-vdW-DF2, 7 differences between them of over 0.2 eV (0.61 on average) were 25% off, and 100% had the right sign. So rev-vdW-DF2 missed our pass mark (0.2 eV and 25%, with differences under 50% off and 85% right in sign). Trends between faces are barely tested. No measured case had a halogen, a precursor or a large ligand, or was on Mo or a compound.", "A random 75 early fragments were searched again, about three times as hard and from another seed. In rev-vdW-DF2 that found a state over 0.1 eV lower (3% of a mean formation energy) in 6 of them, by at most 0.8 eV. The larger ones among them had had about 50 to 65 starts on PET-MAD, where later ones have 112."], "first_starts_that_became_something_else_on_PET-MAD": {"CH3CH* + I*": 33}, "formation_energy_eV": {"reaction": "2 CH4(g) + HI(g) → CH3CHI* + 2.5 H2(g)", "rev-vdW-DF2": 1.45, "r²SCAN+rVV10": 1.35, "optB88-vdW": 1.38, "RPBE": 2.67, "range": "1.32 eV, 77% of their mean size (0.10 eV without RPBE)", "signs": "agree"}, "in_rev-vdW-DF2": {"bonded": "C to 1 Cu; I to 2 Cu", "bonds_to_the_slab_Å": {"C5–Cu(s)": [1.98], "I7–Cu(s)": [2.74, 2.79]}, "own_bonds_Å": {"C1–H2": 1.11, "C1–H3": 1.1, "C1–H4": 1.1, "C1–C5": 1.51, "C5–H6": 1.1, "C5–I7": 2.28}, "bader_charge_e": -0.2, "bader_charges_e": {"C1": 0.03, "H2": 0.02, "H3": -0.0, "H4": 0.01, "C5": -0.29, "H6": 0.03, "I7": 0.01}, "work_function_eV": {"clean": 5.02, "with_it": 4.34}, "d_band_centre_of_the_bonded_atoms_when_clean_eV": -2.44, "largest_move_of_a_slab_atom_Å": 0.18, "wavenumbers_cm-1": "27 37 46 78 182 228 263 357 407 900 924 991 1035 1206 1340 1400 1427 2896 2953 2966 2987", "structure_Å": "C1 0.00 0.00 3.00; H2 0.97 0.52 2.86; H3 -0.12 -0.21 4.07; H4 -0.79 0.70 2.69; C5 0.04 -1.24 2.14; H6 0.73 -2.00 2.55; I7 -1.91 -2.39 2.46; Cu(s) 0.00 -1.20 0.16; Cu(s) -1.36 -3.49 0.01; Cu(s) -2.65 -1.24 0.03"}, "run_times": ["a search for a fragment's poses with the learned potential PET-MAD (71 atoms): 432 s on 16 vCPUs (Intel Xeon).", "relaxations with a learned potential, and not DFT (71 atoms): 18 s on one shared H100.", "rev-vdW-DF2 relaxation of a slab, 3 runs (64 to 71 atoms): 33 to 409 s each on 16 vCPUs (AMD EPYC, Intel Xeon).", "rev-vdW-DF2 single point on a slab, with a search for lower electronic states, 3 runs (64 to 71 atoms): 61 to 598 s each on 16 vCPUs (AMD EPYC, Intel Xeon).", "r²SCAN+rVV10 single point on a slab, with a search for lower electronic states, 2 runs (64 to 71 atoms): 156 to 606 s each on 16 vCPUs (AMD EPYC, Intel Xeon).", "optB88-vdW single point on a slab, with a search for lower electronic states, 2 runs (64 to 71 atoms): 51 to 82 s each on 16 vCPUs (AMD EPYC).", "RPBE single point on a slab, with a search for lower electronic states, 2 runs (64 to 71 atoms): 42 to 52 s each on 16 vCPUs (AMD EPYC).", "rev-vdW-DF2 force constants of an adsorbate by finite differences in the DFT code, 2 runs (71 atoms): 698 to 809 s each on 16 vCPUs (Intel Xeon)."]}